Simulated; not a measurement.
{"formula": "YTe3", "space_group": "Cmcm", "property": "the elastic constants, and the bulk, shear and Young's moduli, in HSE06+D3", "method": {"name": "small strains in HSE06, starting from the crystal as relaxed in HSE06+D3", "program": "dft", "run_in": "HSE06+D3", "as_run": ["The DFT code strained the relaxed crystal in HSE06+D3. Its stresses are corrected for a coarse k-mesh by runs of r²SCAN+rVV10. r²SCAN+rVV10 has next to no gap there, so a second coarse mesh checks that correction."], "by_quantity": ["bulk modulus: HSE06+D3, Hill's mean"], "in_general": "The crystal is relaxed in HSE06, with D3 dispersion if its ground state is in HSE06+D3 or has layers, chains or molecules, and strained slightly along each independent direction, in its magnetic order. Each cell's atoms are relaxed on a coarse k-mesh, and r²SCAN's change of stress on a fine one corrects for that, except in magnetic, correlated or nearly gapless insulators. The moduli are Hill's means at 0 K. The DFT code relaxes the crystal and each strained cell's atoms, and gives the stresses. Our own scripts combine them and fit the constants.", "caveats": ["Those differ slightly, which adds to the error of any difference between the runs, and can by itself fail a check."]}, "notes": ["The DFT code strained the relaxed crystal in HSE06+D3. Its stresses are corrected for a coarse k-mesh by runs of r²SCAN+rVV10. r²SCAN+rVV10 has next to no gap there, so a second coarse mesh checks that correction."], "structure": {"cell": {"a": 4.242, "b": 24.757, "c": 4.236}, "sites": [["Y", "4c", 0, 0.1683, 0.25], ["Te", "4c", 0, 0.2947, 0.25], ["Te", "4c", 0, 0.5694, 0.25], ["Te", "4c", 0, 0.9309, 0.25]], "relaxed_in": "HSE06+D3", "starting_structure": "a calculated one from the Materials Project"}, "values": {"bulk_modulus_in_HSE06+D3_in_GPa": 57, "shear_modulus_in_HSE06+D3_in_GPa": 33, "Young's_modulus_in_HSE06+D3_in_GPa": 84}, "notes_on_the_results": {"notes": ["Elastic constants in GPa (atoms relaxed under strains of about 2%, x along a and y in the plane of a and b): C₁₁ = 120, C₁₂ = 12.3, C₁₃ = 84.5, C₂₂ = 85.9, C₂₃ = 13.1, C₃₃ = 122, C₄₄ = 24.8, C₅₅ = 63.8, C₆₆ = 25.3.", "A polycrystal, by Hill's mean: bulk modulus 57.0 GPa, shear modulus 33.3 GPa, Young's modulus 83.5 GPa, Poisson's ratio 0.26.", "With 100 k-points on the coarse mesh in place of 60, the bulk and shear moduli are 57.0 and 34.1 GPa, and single strains' stiffnesses move by up to 7%.", "Held at HSE06+D3's lattice and not its own, and with its atoms relaxed, r²SCAN+rVV10 gives a bulk modulus of 71.1 GPa and a shear modulus of 34.7 GPa."], "on_the_method": {"caveats": ["With 100 k-points on the coarse mesh in place of 60, the bulk and shear moduli are 57.0 and 34.1 GPa, and single strains' stiffnesses move by up to 7%."]}}, "run_times": {"this_calculation": ["r²SCAN+rVV10 relaxation in a fixed cell for the elastic constants, 7 runs (8 atoms, 16×16×16 k-mesh): from 4.6 min (5 steps) to 13 min (6 steps) on 16 vCPUs, summing to 50 min.", "HSE06+D3 relaxation in a fixed cell for the elastic constants, 6 runs (8 atoms, 60 k-points): from 6.0 min (4 steps) to 11 min (5 steps) on 16 vCPUs, summing to 50 min.", "r²SCAN+rVV10 single point for the elastic constants, 12 runs (8 atoms): from 9 s (60 k-points) to 14 s (100 k-points) on 4 vCPUs (Intel Xeon), summing to 2.2 min.", "r²SCAN+rVV10 single point for the elastic constants, 6 runs (8 atoms, 16×16×16 k-mesh): 66 s to 1.9 min each on 16 vCPUs, summing to 9.4 min.", "HSE06+D3 single point for the elastic constants, 6 runs (8 atoms, 100 k-points): 90 s to 3.8 min each on 16 vCPUs, summing to 13 min.", "Together these used 33 vCPU-hours."]}}